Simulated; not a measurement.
{"formula": "AgCuS", "space_group": "Pnma", "property": "barrier to an ion's migration", "of": {"ion": "Ag", "charge": 1, "mechanism": "interstitial", "path": "the easiest"}, "method": {"name": "r²SCAN in a supercell, on paths from nudged elastic bands in the learned potential PET-MAD", "program": "The DFT code, with UPET 0.3.1 and ASE 3.30 for the paths", "known_error": "For insulators' own interstitials we have compared only four barriers with measurements, and plain r²SCAN was 0.2 to 0.4 eV too low for F in three fluorites, and 0.06 for Ag in AgBr."}, "notes": ["The barrier is the least energy, above the lowest form of one isolated interstitial, at which the hops that were found join into an endless path. The energy to make the interstitial, its binding to other defects, and zero-point motion are left out.", "The supercell has 48 atoms and repeats every 10.3 Å, with the crystal's lattice held. The interstitial is made by adding Ag⁺, against a uniform background charge, so no polaron goes with it.", "The potential's own figures, the hops' lengths and the size corrections come from structures that the learned potential PET-MAD relaxed and DFT didn't. The potential was trained on r²SCAN, and has no notion of charge.", "Each energy has its own size correction, for the strain between the defect and its periodic copies, which the potential finds in a cell of 288 atoms.", "The search follows a limited number of forms and hops, and can miss a lower path.", "Fixed settings of the search for hops, unless a run says otherwise: BFGS relaxes the defect's forms to 0.015 eV/Å or for 150 steps, whichever comes first. Each hop is first relaxed halfway along, in up to 5 of the roomiest ways past the atoms in between. Only hops that may bear on a barrier, and a few more, get a band, by one of those ways. Another way gets one only if its middle lies below that band's top, so a lower way can be missed. A band starts with 5 to 9 images between its ends, and has springs of 1 eV/Å² and the improved tangent. FIRE moves it to 0.3 eV/Å or for 25 steps, and then, with its top image climbing and looser limits for the others, to 0.04 eV/Å or for 80 steps. A band that passes a resting place is split there. A top image that hasn't settled is then moved on its own, by BFGS. A hop is given up if its ends relax to other places, if over 0.12 eV/Å is left on its top image, or if an atom jumps over 2.2 Å between images. In a larger cell BFGS relaxes each form and saddle to 0.01 eV/Å or for 110 steps, with a saddle kept from moving along its unstable mode, or along its band if none is found. It counts as lost there if its fastest atom's distance to one of its 4 nearest neighbours changes by over 0.3 Å. Any band still running 120 minutes into the search is stopped, and so is any relaxation at 180 minutes.", "Fixed settings of the denser bands in PET-MAD: up to 12 hops that still have no saddle, and may decide the easiest path or the barrier that was asked for, get such bands from two starts, and keep the lower. Those have 7 to 35 images between their ends, whatever number the run has set, and springs of 5 eV/Å². FIRE moves them whole for up to 250 steps, and only then do their top images climb, by BFGS. They are given up 220 minutes into the search, and in this potential the search's other two limits on time are 180 minutes longer than usual.", "Fixed settings of DFT's correction of a hop: it takes up to 10 quasi-Newton steps, which start from the potential's force constants and move no atom over 0.2 Å. They end once the next is predicted to change the energy by under 0.02 eV, or 0.06 after the last that is allowed, and that change is added. A saddle whose first forces reach 0.15 eV/Å (rms) is also tested by a step off it, if any step is left.", "The remaining notes are on the crystal's structure and ground state.", "A measured crystal that otherwise matches it is reported with a distortion to a lower symmetry, which the calculated one lacks.", "r²SCAN puts Cu's and Ag's filled d levels too high, so such a compound's gap is typically 0.6 to 1.1 eV too narrow, and can close."], "structure": {"cell": {"a": 8.156, "b": 3.98, "c": 6.577}, "sites": [["Ag", "4c", 0.0127, 0.25, 0.1787], ["Cu", "4c", 0.24, 0.25, 0.8015], ["S", "4c", 0.2268, 0.25, 0.4519]], "relaxed_in": "r²SCAN", "starting_structure": "a measured one from the Crystallography Open Database"}, "values": {"barrier_eV": 0.05, "path_crosses_the_crystal": "along b", "hops_calculated_in_DFT": [{"between": "form A and form B", "length_Å": 1.03, "saddle_above_the_lowest_form_eV": 0.05}], "energy_above_the_lowest_form_eV": {"form A": 0.0, "form B": 0.05}, "neighbours_of_the_moving_ion": {"at_the_limiting_saddle": "3 S at 2.40 to 2.69 Å and 2 Cu at 2.55 to 2.83 Å", "nearest_other_atom_there": "Ag at 2.83 Å", "nearest_S_there_had_they_not_moved": "2.15 to 2.65 Å"}, "size_correction_in_the_barrier_eV": -0.01, "by_the_learned_potential_alone": {"barrier_eV": 0.07, "energies_along_the_limiting_hop_without_size_correction_eV": [0.0, 0.01, 0.04, 0.06, 0.08, 0.08, 0.08], "limiting_hop_bows_by_Å": 0.0}}, "ground_state": {"method": "r²SCAN", "program": "dft", "energy_above_hull_meV_per_atom": 17, "magnetic_order": "none"}, "notes_on_the_results": {"notes": ["As the potential relaxes it, without DFT, the interstitial can rest in several forms. Form A is at (0.00, 0.00, 0.50), with 2 S at 2.40 Å, 4 Cu at 2.70 to 3.04 Å and 2 Ag at 2.84 Å. Form B, which is 0.07 eV higher, is at (0.03, 0.75, 0.46), with 3 S at 2.41 to 2.67 Å, 2 Cu at 2.57 to 2.84 Å and 3 Ag at 2.83 to 2.92 Å.", "For the interstitial, DFT's energy is that of a structure which the potential relaxed and DFT didn't, since DFT's forces on it were already small.", "On the potential's interstitial and saddle, r²SCAN found forces of 0.06 eV/Å (rms). Relaxing the saddle in r²SCAN moved atoms by up to 0.08 Å. That took 1 step for the saddle.", "Of 40 candidate hops, the potential has a finished band for 32. With no correction for the cell's size, it has the limiting hop's top at 0.08 eV. The lowest hops that this calculation left to the potential are one from form A to form B, in which 2 atoms move together, by 4.55 and 2.74 Å, with its top at 0.32 eV; one from form B to form B, in which 2 atoms move together, by 4.19 and 2.42 Å, at 0.32 eV; one from form A to form A, in which 2 atoms move together, by 4.55 and 2.35 Å, at 0.32 eV. Those with no finished band include one from form A to form B, in which 2 atoms move, by 4.46 and 2.42 Å, whose roughly relaxed middle lies at 0.22 eV.", "Joining hops into one network in all three directions takes 0.67 eV without a size correction, by a calculation that rests partly on structures which only the potential relaxed. As the potential relaxes it, the path of the 0.67 eV hop bows 2.1 Å, so there may be other ways between its ends, which weren't followed.", "In the supercell the potential has 0.08 eV for the saddle that limits its own easiest path, and on the same structures, with no atom moved, a second potential, PET-OMat, has 0.03 eV.", "The remaining notes are on the crystal's structure and ground state.", "The crystal's relaxation began in space group Pmc2_1 with 12 atoms in the primitive cell, and ended within 0.03 Å of the higher symmetry of space group Pnma."]}, "run_times": {"this_property": ["The learned potential PET-MAD, relaxations and nudged elastic bands for an interstitial's hops, then single points of the smaller cell in PET-OMat (49 atoms, at least 32 paths, minima and saddles relaxed again with 289 atoms): 57 min on 16 vCPUs (AMD EPYC).", "The learned potential PET-MAD, finite-difference Hessian to precondition DFT's steps, 3 runs (49 atoms): 26 to 28 s each on 4 vCPUs (Intel Xeon), summing to 82 s.", "r²SCAN single point, 5 runs (49 atoms, 9 k-points, charged cell): 10 to 22 s each on 16 vCPUs (AMD EPYC), summing to 86 s.", "Together these used 16 vCPU-hours."]}}